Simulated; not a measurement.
{"formula": "Cu4Au4Zn3", "space_group": "Immm", "property": "relaxed structure and formation energy", "method": {"name": "r²SCAN", "program": "our DFT code", "known_error": "On alloys and other crystals with few anions or none in our tests, it missed measured formation enthalpies by 0.05 eV per atom and volumes by 1.5% on average. Its competing phases and elements may have used any of our builds. Put on one zero, their energies agreed within 0.13 meV per atom in nine of ten, but about one magnetic run in fifty ended in another state."}, "notes": ["A learned potential took the relaxation's first steps, and DFT finished it. No distortion of lower symmetry was looked for, except any that an order of spins or orbitals brings, so the crystal may be unstable against one.", "The values with spin–orbit coupling rest on a further run, with no atom moved. All the others leave it out. In our tests on six compounds, our DFT code and VASP differed by 0.01 eV per atom on average in the coupling's effect on the formation energy.", "The hull is built from a list of measured and predicted phases of these elements, in the same method. Most of those were relaxed by a learned potential and then loosely by DFT, which in a few left the potential's cell as it was.", "In our tests the cohesive energies of 22 transition metals missed by 0.4 eV per atom on average, and a compound carries its elements' errors in proportion.", "The states at the Fermi level are averaged over about 0.1 eV.", "A label such as Cu1 counts that element's sites, in the structure's order.", "The formation energy is relative to fcc Cu, fcc Au and hcp Zn.", "Our list of phases has no other structure of this formula, so none was compared."], "values": {"formation_energy_eV_per_atom": -0.127, "energy_above_hull_meV_per_atom": 16, "cohesive_energy_eV_per_atom": 3.19, "band_gap_eV": 0.0, "states_at_fermi_level_per_eV_per_atom": 0.27, "unenhanced_sommerfeld_coefficient_mJ_per_K2_per_mol_of_atoms": 0.63, "density_g_per_cm3": 13.11, "volume_Å3_per_atom": 14.26, "magnetic_order": "none", "formation_energy_with_spin_orbit_eV_per_atom": -0.138, "band_gap_with_spin_orbit_eV": 0.0, "states_at_fermi_level_with_spin_orbit_per_eV_per_atom": 0.27, "dimensions_of_bonding": 3, "is_polar": false, "nearest_neighbours_Å": {"Cu–Cu": 2.52, "Cu–Zn": 2.56, "Au–Zn": 2.7, "Cu–Au": 2.7}, "neighbours": {"Cu1": "5 Zn (4 at 2.56 and 1 at 3.04 Å), 5 Au (4 at 2.70 and 1 at 2.77 Å) and 2 Cu at 2.94 Å", "Cu2": "6 Cu (4 at 2.52 and 2 at 2.94 Å), 5 Au (1 at 2.70 and 4 at 2.71 Å) and 1 Zn at 3.04 Å", "Au1": "4 Zn at 2.70 Å, 6 Cu (1 at 2.70, 4 at 2.71 and 1 at 2.77 Å) and 2 Au at 2.94 Å", "Au2": "4 Cu at 2.70 Å, 5 Zn (4 at 2.71 and 1 at 2.77 Å) and 3 Au (2 at 2.94 and 1 at 3.07 Å)", "Zn1": "8 Au at 2.71 Å, 2 Zn at 2.94 Å and 2 Cu at 3.04 Å", "Zn2": "5 Cu (4 at 2.56 and 1 at 3.04 Å), 5 Au (4 at 2.70 and 1 at 2.77 Å) and 2 Zn at 2.94 Å"}, "lowest_mixture_of_other_formulas": [{"formula": "Cu2AuZn", "space_group": "P4/mmm", "share_of_atoms": 0.545, "formation_energy_eV_per_atom": -0.124, "structure_is_from": "Alexandria"}, {"formula": "CuAu2Zn", "space_group": "Fm-3m", "share_of_atoms": 0.318, "formation_energy_eV_per_atom": -0.153, "structure_is_from": "the Materials Project"}, {"formula": "CuAu6Zn5", "space_group": "Cmmm", "share_of_atoms": 0.136, "formation_energy_eV_per_atom": -0.2, "structure_is_from": "Alexandria"}], "energy_above_that_mixture_meV_per_atom": 16}, "structure": {"cell": {"a": 2.941, "b": 3.362, "c": 31.73}, "sites": [["Cu", "4i", 0, 0, 0.096], ["Cu", "4i", 0, 0, 0.2685], ["Au", "4i", 0, 0, 0.1834], ["Au", "4i", 0, 0, 0.4517], ["Zn", "2a", 0, 0, 0], ["Zn", "4i", 0, 0, 0.3644]], "relaxed_in": "r²SCAN", "before_relaxation": {"source": "a calculated one from the Alexandria database", "space_group": "Immm", "cell": {"a": 2.874, "b": 3.552, "c": 32.079}, "sites": [["Cu", "4i", 0, 0, 0.0959], ["Cu", "4i", 0, 0, 0.2687], ["Au", "4i", 0, 0, 0.1835], ["Au", "4i", 0, 0, 0.4515], ["Zn", "2a", 0, 0, 0], ["Zn", "4i", 0, 0, 0.364]]}}, "notes_on_the_results": {"notes": ["No lower state came from starting with parallel spins."]}, "run_times": {"relaxation_and_ground_state": ["The learned potential PET-MAD, first guess at the structure, which DFT may not use (11 atoms): 13 s on 4 vCPUs (AMD EPYC).", "Our DFT code, r²SCAN single point, 4 runs (11 atoms): from 12 s (240 k-points, light settings) to 26 s (240 k-points, spin-polarised, light settings) on 4 vCPUs (AMD EPYC), summing to 73 s.", "Our DFT code, r²SCAN relaxation, 4 runs (11 atoms): from 12 s (320 k-points, 4 steps) to 27 s (256 k-points, 17 steps) on 16 vCPUs (AMD EPYC), summing to 78 s.", "Our DFT code, r²SCAN single point with band energies (11 atoms, 320 k-points, bands at 270 k-points): 24 s on 16 vCPUs (AMD EPYC).", "Our DFT code, r²SCAN single point with density of states (11 atoms, 121 k-points, 968-point k-mesh for the density of states): 13 s on 16 vCPUs (Intel Xeon).", "Our DFT code, r²SCAN+SOC single point with density of states (11 atoms, 121 k-points, 968-point k-mesh for the density of states): 41 s on 16 vCPUs (AMD EPYC).", "Together these used 47 vCPU-minutes."]}}